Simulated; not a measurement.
{"formula": "CrCo2Ir", "space_group": "Amm2", "property": "magnetic ground state among collinear orders", "method": {"name": "r²SCAN", "program": "dft", "known_error": "On metals of V to Ni other than oxides and halides in our tests, it told rightly whether a magnet has a net moment or is an antiferromagnet in 82 of 96, made strong magnets' net moments 14% too large on average, and gave moments to 13 of 22 that have no magnetic order. Its competing phases and elements may have used any of our builds. Put on one zero, their energies agreed within 0.13 meV per atom in nine of ten, but about one magnetic run in fifty ended in another state."}, "notes": ["The moments are spins alone, and a site's is that within a sphere whose radius is about 0.4 of its atom's shortest bond.", "A label such as Cr1 counts that element's sites, in the structure's order.", "The values with spin–orbit coupling rest on a further run, with no atom moved and the spins started along c. All the others leave it out.", "Moments that are too large can reverse the polarisation's sign, as they do in iron.", "r²SCAN puts the magnetic metals Cr, Fe and Co too low in energy beside many of their compounds, so one that has been made can seem unstable, most of all where that element is among its competing phases.", "In our tests r²SCAN made most magnetic metals' net moments too large, a few by over half. A weak moment can be several times too large, and even a large one may not be real."], "caution": "Some of these results are doubtful; see the notes after them.", "structure": {"cell": {"a": 4.156, "b": 5.327, "c": 8.887}, "sites": [["Cr", "2a", 0, 0, 0], ["Cr", "2b", 0.5, 0, 0.3236], ["Co", "2a", 0, 0, 0.4937], ["Co", "2b", 0.5, 0, 0.8256], ["Co", "4d", 0, 0.2344, 0.7485], ["Ir", "4e", 0.5, 0.2446, 0.5776]], "relaxed_in": "r²SCAN", "starting_structure": "a calculated one from the Open Quantum Materials Database"}, "values": {"magnetic_order": "ferrimagnetic", "kind_of_order_is_decided_in_this_method": true, "net_moment_μB_per_formula_unit": 0.92, "magnetisation_T": 0.22, "site_moments_μB": {"Cr1": -2.64, "Cr2": -2.81, "Co1": 1.81, "Co2": 1.72, "Co3": 1.83, "Ir": 0.47}, "spin_polarisation_at_fermi_level_percent": -39, "with_spin_orbit": {"sizes_of_spin_moments_μB": {"Cr": {"from": 2.62, "to": 2.79}, "Co": {"from": 1.71, "to": 1.83}, "Ir": 0.47}, "net_spin_moment_μB_per_formula_unit": 0.94}, "without_it_on_the_same_k_points": {"sizes_of_spin_moments_μB": {"Cr": {"from": 2.63, "to": 2.8}, "Co": {"from": 1.72, "to": 1.83}, "Ir": 0.48}, "net_spin_moment_μB_per_formula_unit": 0.94}, "list_of_orders": [{"order": "the ground state's order (spins opposed in none of the Co3–Co3 pairs at 2.50 Å, none of the Co2–Co3 pairs at 2.52 Å, all of the Co3–Cr1 pairs at 2.56 Å, all of the Co1–Cr2 pairs at 2.57 Å, none of the Co1–Co3 pairs at 2.59 Å and all of the Co2–Cr2 pairs at 2.66 Å)", "energy_meV_per_magnetic_atom": 0}, {"order": "spins opposed in none of the Co3–Co3 pairs at 2.50 Å, none of the Co2–Co3 pairs at 2.52 Å, all of the Co3–Cr1 pairs at 2.56 Å, all of the Co1–Cr2 pairs at 2.57 Å, half of the Co1–Co3 pairs at 2.59 Å and all of the Co2–Cr2 pairs at 2.66 Å", "energy_meV_per_magnetic_atom": 111}, {"order": "spins opposed in none of the Co3–Co3 pairs at 2.50 Å, half of the Co2–Co3 pairs at 2.52 Å, none of the Co3–Cr1 pairs at 2.56 Å, half of the Co1–Cr2 pairs at 2.57 Å, none of the Co1–Co3 pairs at 2.59 Å and all of the Co2–Cr2 pairs at 2.66 Å", "energy_meV_per_magnetic_atom": 126}, {"order": "spins opposed in all of the Co3–Co3 pairs at 2.50 Å, half of the Co2–Co3 pairs at 2.52 Å, half of the Co3–Cr1 pairs at 2.56 Å, all of the Co1–Cr2 pairs at 2.57 Å, half of the Co1–Co3 pairs at 2.59 Å and none of the Co2–Cr2 pairs at 2.66 Å (1.9 to 2.3 μB on Cr)", "energy_meV_per_magnetic_atom": 184}]}, "ground_state": {"method": "r²SCAN", "program": "dft", "energy_above_hull_meV_per_atom": 100}, "notes_on_the_results": {"notes": ["By their coarse meshes of k-points, the list's energies can be several meV off.", "The polarisation is averaged over about 0.1 eV, and is negative since it favours the minority spin.", "Spins are parallel out to 2.52 Å, and opposed in all of the Co3–Cr1 pairs at 2.56 Å and in all of the Co1–Cr2 pairs at 2.57 Å.", "This is the lowest state found from 47 collinear starts. The list's distances and energies, per Cr or Co atom, are from rougher runs with fewer k-points, on the structure relaxed from parallel spins. Some spins of a parallel start turned over by themselves, so there is no relaxed parallel state to compare with. The list leaves out further states, from +145 up."]}}